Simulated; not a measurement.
{"formula": "YIn2GaBr6", "space_group": "R3", "property": "relaxed structure and formation energy", "method": {"name": "r²SCAN+rVV10", "program": "dft"}, "notes": ["A learned potential took the relaxation's first steps, and DFT finished it. No distortion of lower symmetry was looked for, except any that an order of spins or orbitals brings, so the crystal may be unstable against one.", "The hull is built from a list of measured and predicted phases of these elements, in the same method. Most of those were relaxed by a learned potential and then loosely by DFT, which in a few left the potential's cell as it was.", "In our tests the cohesive energies of 22 transition metals missed by 0.4 eV per atom on average, and a compound carries its elements' errors in proportion.", "A label such as In1 counts that element's sites, in the structure's order.", "Our list of phases has no other structure of this formula, so none was compared.", "The gap of a halide in r²SCAN+rVV10 is typically 25 to 35% too narrow, by our tests."], "caution": "Some of these results are doubtful; see the notes after them.", "structure": {"cell": {"a": 8.076, "c": 18.182}, "sites": [["Y", "3a", 0, 0, 0], ["In", "3a", 0, 0, 0.2306], ["In", "3a", 0, 0, 0.7131], ["Ga", "3a", 0, 0, 0.4888], ["Br", "9b", 0.0475, 0.6356, 0.7626], ["Br", "9b", 0.0795, 0.3443, 0.5878]], "relaxed_in": "r²SCAN+rVV10", "before_relaxation": {"source": "a calculated one from the Alexandria database", "space_group": "R3", "cell": {"a": 8.007, "c": 20.392}, "sites": [["Y", "3a", 0, 0, 0], ["In", "3a", 0, 0, 0.2072], ["In", "3a", 0, 0, 0.6997], ["Ga", "3a", 0, 0, 0.4919], ["Br", "9b", 0.0348, 0.6226, 0.7533], ["Br", "9b", 0.077, 0.344, 0.5931]]}}, "values": {"formation_energy_eV_per_atom": -1.213, "energy_above_hull_meV_per_atom": 79, "cohesive_energy_eV_per_atom": 3.37, "band_gap_eV": 3.04, "gap_is_direct": false, "least_direct_gap_eV": 3.06, "density_g_per_cm3": 4.21, "volume_Å3_per_atom": 34.23, "magnetic_order": "none", "dimensions_of_bonding": 3, "is_polar": true, "nearest_neighbours_Å": {"Y–Br": 2.78, "Ga–Br": 3.01, "In–Br": 3.28}, "neighbours": {"Y": "6 Br (3 at 2.78 and 3 at 2.80 Å) [YBr₆ octahedron, angles 85 to 96°]", "In1": "6 Br (3 at 3.29 and 3 at 3.32 Å)", "In2": "6 Br (3 at 3.28 and 3 at 3.40 Å)", "Ga": "6 Br (3 at 3.01 and 3 at 3.10 Å) [GaBr₆ octahedron, angles 79 to 108°]", "Br1": "1 Y at 2.80 Å, 1 Ga at 3.01 Å and 2 In at 3.28 and 3.29 Å", "Br2": "1 Y at 2.78 Å, 1 Ga at 3.10 Å and 2 In at 3.32 and 3.40 Å"}, "lowest_mixture_of_other_formulas": [{"formula": "YIn2Br5", "space_group": "Pnma", "share_of_atoms": 0.6, "formation_energy_eV_per_atom": -1.453, "structure_is_from": "Alexandria"}, {"formula": "InGaBr3", "space_group": "P2_1/c", "share_of_atoms": 0.25, "formation_energy_eV_per_atom": -0.829, "structure_is_from": "OQMD"}, {"formula": "YBr3", "space_group": "C2/m", "share_of_atoms": 0.1, "formation_energy_eV_per_atom": -2.13, "structure_is_from": "the Materials Project"}, {"formula": "Ga", "share_of_atoms": 0.05}], "energy_above_that_mixture_meV_per_atom": 79}, "notes_on_the_results": {"notes": ["The crystal's relaxation moved far from the starting structure.", "Through its 6 Br, Y shares a face with 1 In, edges with 3 In, and corners with 3 In and 6 Ga. Through its 6 Br, In1 shares a face with 1 Y, edges with 3 Ga, and corners with 3 Y and 6 In (In–Br–In 107 to 122°). Through its 6 Br, In2 shares a face with 1 Ga, edges with 3 Y, and corners with 6 In (In–Br–In 107 to 122°) and 3 Ga. Through its 6 Br, Ga shares a face with 1 In, edges with 3 In, and corners with 6 Y and 3 In.", "The formation energy is relative to hcp Y (ferromagnetic in r²SCAN+rVV10, unlike the real metal; the moments lower that metal by about 40 meV per Y atom), fcc In, α-Ga and solid Br₂.", "No moments survive from a start with parallel spins.", "The band gap is indirect, from the zone-boundary point k = (0, 0, 1.5) to a point near k = (0.19, 0.07, 1.5). At their nearest, the two edges' k-points lie 0.21 Å⁻¹ apart. The least direct gap lies at the zone-boundary point k = (0, 0, 1.5). Here k is in the reciprocal axes of the conventional cell."], "on_the_method": {"known_error": "On compounds with a large volume per atom in our tests, it missed measured formation enthalpies by 0.06 eV per atom and volumes by 1.7% on average. Its competing phases and elements may have used any of our builds. Put on one zero, their energies agreed within 0.13 meV per atom in nine of ten, but about one magnetic run in fifty ended in another state."}}, "run_times": {"relaxation_and_ground_state": ["The learned potential PET-MAD, first guess at the structure, which DFT may not use (10 atoms): 12 s on 4 vCPUs (Intel Xeon).", "r²SCAN+rVV10 single point (10 atoms, 3×3×3 k-mesh, spin-polarised): 20 s on 4 vCPUs (Intel Xeon).", "r²SCAN+rVV10 relaxation, 2 runs (10 atoms, 3×3×3 k-mesh): 11 s (2 steps) and 20 s (7 steps) on 4 vCPUs (Intel Xeon).", "r²SCAN+rVV10 relaxation (10 atoms, 5×5×5 k-mesh, 2 steps): 5 s on 16 vCPUs (AMD EPYC).", "r²SCAN+rVV10 single point with band energies (10 atoms, 3×3×3 k-mesh, bands at 48 k-points): 8 s on 16 vCPUs (AMD EPYC).", "r²SCAN+rVV10 single point with band energies (10 atoms, 3×3×3 k-mesh, bands at 4 k-points): 12 s on 4 vCPUs (Intel Xeon).", "Together these used 8.5 vCPU-minutes."]}}